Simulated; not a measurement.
{"formula": "La2Cu2SnGe", "space_group": "P-6m2", "property": "relaxed structure and formation energy", "method": {"name": "r²SCAN", "program": "dft", "known_error": "On alloys and other crystals with few anions or none in our tests, it missed measured formation enthalpies by 0.05 eV per atom and volumes by 1.5% on average. Its competing phases and elements may have used any of our builds. Put on one zero, their energies agreed within 0.13 meV per atom in nine of ten, but about one magnetic run in fifty ended in another state."}, "notes": ["A learned potential took the relaxation's first steps, and DFT finished it. No distortion of lower symmetry was looked for, except any that an order of spins or orbitals brings, so the crystal may be unstable against one.", "The values with spin–orbit coupling rest on a further run, with no atom moved. All the others leave it out.", "The hull is built from a list of measured and predicted phases of these elements, in the same method. Most of those were relaxed by a learned potential and then loosely by DFT, which in a few left the potential's cell as it was.", "In our tests the cohesive energies of 22 transition metals missed by 0.4 eV per atom on average, and a compound carries its elements' errors in proportion.", "The states at the Fermi level are averaged over about 0.1 eV.", "A label such as Cu1 counts that element's sites, in the structure's order.", "The formation energy is relative to double hcp La, fcc Cu, grey Sn and diamond Ge.", "Our list of phases has no other structure of this formula, so none was compared.", "r²SCAN puts grey tin, the reference for Sn, about 0.1 eV per atom too far below white tin, the metal (against the real difference in Mehl et al., arXiv:2010.07168). So a metal's formation energy can be about 0.1 eV too high for each Sn atom, as our fit to measured intermetallics also finds, with a wide scatter. That changes its energy above the hull only where elemental Sn is a competing phase."], "structure": {"cell": {"a": 4.437, "c": 8.323}, "sites": [["La", "2g", 0, 0, 0.2397], ["Cu", "1c", "1/3", "2/3", 0], ["Cu", "1f", "2/3", "1/3", 0.5], ["Sn", "1d", "1/3", "2/3", 0.5], ["Ge", "1e", "2/3", "1/3", 0]], "relaxed_in": "r²SCAN", "before_relaxation": {"source": "a calculated one from the Open Quantum Materials Database", "space_group": "P-6m2", "cell": {"a": 4.467, "c": 8.171}, "sites": [["La", "2g", 0, 0, 0.2401], ["Cu", "1c", "1/3", "2/3", 0], ["Cu", "1f", "2/3", "1/3", 0.5], ["Sn", "1d", "1/3", "2/3", 0.5], ["Ge", "1e", "2/3", "1/3", 0]]}}, "values": {"formation_energy_eV_per_atom": -0.687, "energy_above_hull_meV_per_atom": 18, "cohesive_energy_eV_per_atom": 4.49, "band_gap_eV": 0.0, "states_at_fermi_level_per_eV_per_atom": 0.25, "unenhanced_sommerfeld_coefficient_mJ_per_K2_per_mol_of_atoms": 0.58, "density_g_per_cm3": 6.98, "volume_Å3_per_atom": 23.65, "magnetic_order": "none", "formation_energy_with_spin_orbit_eV_per_atom": -0.689, "band_gap_with_spin_orbit_eV": 0.0, "states_at_fermi_level_with_spin_orbit_per_eV_per_atom": 0.25, "dimensions_of_bonding": 3, "is_polar": false, "nearest_neighbours_Å": {"Cu–Ge": 2.56, "Cu–Sn": 2.56, "La–Ge": 3.25}, "neighbours": {"La": "3 Ge at 3.25 Å, 6 Cu (3 at 3.25 and 3 at 3.35 Å), 3 Sn at 3.35 Å and 1 La at 3.99 Å", "Cu1": "3 Ge at 2.56 Å and 6 La at 3.25 Å", "Cu2": "3 Sn at 2.56 Å and 6 La at 3.35 Å", "Sn": "3 Cu at 2.56 Å and 6 La at 3.35 Å", "Ge": "3 Cu at 2.56 Å and 6 La at 3.25 Å"}, "lowest_mixture_of_other_formulas": [{"formula": "LaCuGe", "space_group": "P6_3/mmc", "share_of_atoms": 0.5, "formation_energy_eV_per_atom": -0.743, "structure_is_by_analogy": true}, {"formula": "LaCuSn", "space_group": "P6_3/mmc", "share_of_atoms": 0.5, "formation_energy_eV_per_atom": -0.668, "structure_is_from": "the Materials Project"}], "energy_above_that_mixture_meV_per_atom": 18}, "notes_on_the_results": {"notes": ["No lower state came from starting with parallel spins.", "Its electrons could fill whole bands, but these overlap the next by at least 0.82 eV."]}, "run_times": {"relaxation_and_ground_state": ["The learned potential PET-MAD, first guess at the structure, which DFT may not use (6 atoms): 11 s on 4 vCPUs (AMD EPYC).", "r²SCAN single point, 5 runs (6 atoms): from 9 s (75 k-points, spin-polarised) to 18 s (726 k-points) on 4 vCPUs (AMD EPYC), summing to 64 s.", "r²SCAN relaxation (6 atoms, 405 k-points, 5 steps): 15 s on 4 vCPUs (AMD EPYC).", "r²SCAN single point with band energies (6 atoms, 405 k-points, bands at 147 k-points): 23 s on 4 vCPUs (AMD EPYC).", "r²SCAN single point with density of states (6 atoms, 196 k-points, 1,568-point k-mesh for the density of states): 15 s on 4 vCPUs (AMD EPYC).", "r²SCAN+SOC single point with density of states (6 atoms, 196 k-points, 1,568-point k-mesh for the density of states): 21 s on 16 vCPUs (AMD EPYC).", "Together these used 14 vCPU-minutes."]}}